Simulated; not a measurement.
{"formula": "K2EuIO6", "space_group": "Fm-3m", "property": "effective masses", "method": {"name": "r²SCAN without spin–orbit coupling or phonons, as the bare bands' conductivity masses, averaged over each edge's carriers at 300 K", "program": "The DFT code and BoltzTraP2 26.3.1"}, "notes": ["The distance to the next band is the least at one k-point, among the states within 0.1 eV of the edge.", "The masses are averaged over magnetic domains.", "A density-of-states mass is that of one band with both spins which would hold as many carriers.", "Spin–orbit coupling on its heavy atoms can change the masses markedly.", "The moments are held in their order, which a real crystal may have lost at 300 K. Another order, even of nearly the same energy, can halve or double a heavy mass.", "The remaining notes are on the crystal's structure and ground state.", "r²SCAN puts Eu's filled 4f levels too high, which narrows the gap of a compound of divalent Eu or closes it, and its volume can be 5% too small. It also binds trivalent Eu too weakly, by about 0.6 eV for each Eu atom beyond its usual error, in our test against measurement.", "Beside the open 4f shell of trivalent Ce, Eu or Yb, the gap in r²SCAN usually opens at the 4f levels, and was 4 to 8 times too narrow in our tests on five oxides.", "r²SCAN can choose the wrong magnetic order, or give one to a crystal that really has none."], "caution": "Some of these results are doubtful; see the notes after them.", "structure": {"cell": {"a": 8.326}, "sites": [["K", "8c", 0.25, 0.25, 0.25], ["Eu", "4a", 0, 0, 0], ["I", "4b", 0.5, 0.5, 0.5], ["O", "24e", 0.2741, 0, 0]], "relaxed_in": "r²SCAN", "starting_structure": "a guess, made by putting other elements into another crystal's structure, and relaxing or resizing it with learned potentials"}, "values": {"electron_mass_mₑ": 4.6, "electron_density_of_states_mass_mₑ": 3.2, "effective_density_of_conduction_states_at_300_K_per_cm3": 1.4e+20, "conduction_bottom_at": "L", "distance_to_the_next_conduction_band_of_its_spin_eV": 3.16, "distance_to_the_conduction_bottom_of_the_other_spin_eV": 2.96, "hole_mass_mₑ": 2.7, "hole_density_of_states_mass_mₑ": 4.0, "effective_density_of_valence_states_at_300_K_per_cm3": 2e+20, "valence_top_at": "L", "distance_to_the_next_valence_band_of_its_spin_eV": 0.0, "distance_to_the_valence_top_of_the_other_spin_eV": 0.13}, "ground_state": {"method": "r²SCAN", "program": "dft", "energy_above_hull_meV_per_atom": 0, "magnetic_order": "ferromagnetic", "kind_of_order_is_decided_in_this_method": false}, "notes_on_the_results": {"notes": ["The gap of these bands, 0.19 eV, is well under HSE06's, 2.77, so their edges may be other states than the real ones, or have other shapes.", "The remaining notes are on the crystal's structure and ground state.", "Its Eu has a moment of about 6 μB, which marks it as trivalent, or nearly so. The real trivalent ion has no moment in its ground state, since its orbital moment, which is left out here, cancels its spin. r²SCAN also puts its one empty majority-spin 4f level at or just above the Fermi level, which closes any real gap or makes it far too narrow.", "The magnetic order is undecided, since the lowest states are too close to rank with confidence."], "on_the_method": {"known_error": "We have no test on magnets or on bands as narrow as its electrons', whose masses depend strongly on the functional, and whose real carriers often hop as small polarons."}}, "run_times": {"this_property": ["r²SCAN single point with band energies, 5 runs (10 atoms, 7×7×7 k-mesh, spin-polarised): from 11 s (bands at 44 k-points) to 21 s (bands at 320 k-points) on 16 vCPUs (Intel Xeon), summing to 88 s.", "BoltzTraP2, band interpolation and Boltzmann transport (10 atoms, 9 bands, 542 irreducible k-points): 7 s on 4 vCPUs (AMD EPYC).", "Together these used 24 vCPU-minutes."]}}